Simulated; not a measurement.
{"formula": "Be2Sn2As3P", "space_group": "C2", "property": "second-order optical susceptibility", "method": {"name": "r²SCAN perturbation theory to third order, for the electrons at low frequency with the ions held", "program": "The DFT code, with our own scripts for the figures over directions", "known_error": "In our tests on CdTe, ZnGeP₂, GaAs and ZnO, whose gaps in r²SCAN are under 1.5 eV, the largest entries were 1.2, 1.2, 1.35 and 3.2 times those measured with infrared light (ZnO's by Zu et al., arXiv:2304.14532), and a smaller entry was far rougher."}, "notes": ["The response has local fields but no excitons, and keeps r²SCAN's own gap, which is about 1.0 eV on its k-mesh, though a mesh can miss the band edges.", "d is half of χ⁽²⁾, in Voigt's notation with x along a, y along b and z normal to both. Symmetry, and Kleinman's at low frequency, gives the entries that aren't listed, and all change sign in the inverted crystal.", "A powder's d is Kurtz and Perry's root mean square over orientations, which ignores phase matching. The largest d is a size, without its sign.", "The values leave out spin–orbit coupling."], "structure": {"cell": {"a": 12.473, "b": 5.562, "c": 5.561, "beta": 116.28}, "sites": [["Be", "4c", 0.1214, 0, 0.3804], ["Sn", "4c", 0.1241, 0.4876, 0.87], ["As", "2a", 0, 0.7955, 0], ["As", "4c", 0.2499, 0.7439, 0.6952], ["P", "2b", 0, 0.1954, 0.5]], "relaxed_in": "r²SCAN", "starting_structure": "a calculated one from the Open Quantum Materials Database"}, "values": {"powder_d_pm_per_V": 35.2, "largest_d_with_pump_and_harmonic_polarised_alike_pm_per_V": 53.1, "light_polarised_for_that_d": "at θ = 39° from z and φ = 68° from x", "d_pm_per_V": {"d23": -38.2, "d16": 30.1, "d14": -23.1, "d22": -4.42}, "refractive_indices_for_light_polarised": {"at θ = 79° from z and φ = 0° from x": 3.242, "along b": 3.362, "at θ = 11° from z and φ = 180° from x": 3.366}, "miller_ratio_pm_per_V": 0.035}, "ground_state": {"method": "r²SCAN", "program": "dft", "energy_above_hull_meV_per_atom": 3, "magnetic_order": "none"}, "notes_on_the_results": {"notes": ["Miller's ratio is the powder's d over the cube of the mean linear susceptibility. The run bounds its own numerical error at 0.02 pm/V in an entry of d.", "The remaining notes are on the crystal's structure and ground state.", "At its size, the gap in r²SCAN is typically 20 to 40% too narrow, by our tests, and can be under half the real one."]}, "run_times": {"this_property": ["r²SCAN DFPT Raman tensors and χ⁽²⁾ with their ground state (8 atoms, 4×4×4 k-mesh, 11×11×11 k-mesh for the density and further k-points of its own for the field's response): 14 min on 16 vCPUs (AMD EPYC)."]}}